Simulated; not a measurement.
{"formula": "Bi12GeO20", "space_group": "I23", "property": "effective masses", "method": {"name": "r²SCAN without spin–orbit coupling or phonons, as the bare bands' conductivity masses, averaged over each edge's carriers at 300 K", "program": "The DFT code and BoltzTraP2 26.3.1", "known_error": "Without spin–orbit coupling, masses in compounds of Tl, Pb, Bi, Po or At can be far off, and in our tests on two lead chalcogenides were about four times the measured ones or more."}, "notes": ["The distance to the next band is the least at one k-point, among the states within 0.1 eV of the edge.", "Spin–orbit coupling on its heavy atoms can change the masses markedly.", "The remaining notes are on the crystal's structure and ground state.", "With spin–orbit coupling a gap in r²SCAN is usually too narrow, so it needn't be nearer the real one than the gap without."], "caution": "The crystal's structure or ground state is in some doubt; see the notes after the results.", "structure": {"cell": {"a": 10.191}, "sites": [["Bi", "24f", 0.0165, 0.1762, 0.6813], ["Ge", "2a", 0, 0, 0], ["O", "8c", 0.1003, 0.1003, 0.1003], ["O", "8c", 0.3049, 0.3049, 0.3049], ["O", "24f", 0.0127, 0.3663, 0.2515]], "relaxed_in": "r²SCAN", "starting_structure": "a measured one from the Crystallography Open Database"}, "values": {"electron_mass_mₑ": 0.8, "electron_density_of_states_mass_mₑ": 2.0, "effective_density_of_conduction_states_at_300_K_per_cm3": 7.1e+19, "conduction_bottom_at": "H", "distance_to_the_next_conduction_band_eV": 0.0, "hole_mass_mₑ": 1.5, "hole_density_of_states_mass_mₑ": 2.7, "effective_density_of_valence_states_at_300_K_per_cm3": 1.1e+20, "valence_top_at": "Γ", "distance_to_the_next_valence_band_eV": 0.0}, "ground_state": {"method": "r²SCAN", "program": "dft", "energy_above_hull_meV_per_atom": 0, "magnetic_order": "none"}, "notes_on_the_results": {"notes": ["Two bands meet at the conduction bottom.", "Three bands meet at the valence top.", "The remaining notes are on the crystal's structure and ground state.", "The ground state's band edges weren't searched for again with spin–orbit coupling, so its gap with that may be too wide.", "Without spin–orbit coupling, a wide gap in r²SCAN of an oxide of Bi is typically within about 10% of the measured edge of absorption."]}, "run_times": {"this_property": ["r²SCAN single point with band energies, 6 runs (33 atoms, 3×3×3 k-mesh): from 20 s (bands at 11 k-points) to 6.4 min (bands at 320 k-points) on 16 vCPUs, summing to 18 min.", "r²SCAN single point with band energies (33 atoms, 3×3×3 k-mesh, bands at 1 k-point): 20 s on 4 vCPUs (AMD EPYC).", "BoltzTraP2, band interpolation and Boltzmann transport (33 atoms, 9 bands, 311 irreducible k-points): 9 s on 4 vCPUs (AMD EPYC).", "Together these used 4.9 vCPU-hours."]}}